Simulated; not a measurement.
{"formula": "YRhTeO6", "space_group": "P-31c", "property": "Seebeck coefficient against doping and temperature", "of": {"carriers": "holes"}, "method": {"name": "Boltzmann equation at a constant relaxation time, on HSE06's bands with spin–orbit coupling, as our own script fitted them to its levels and r²SCAN's", "program": "The DFT code and BoltzTraP2 26.3.1", "known_error": "In our only tests with gaps over 1 eV in r²SCAN, on three oxides and TiCoSb, whose gaps reach 2.2 eV, it fell short of all 14 measured coefficients, typically by a third."}, "notes": ["BoltzTraP2 interpolated the bands from 48 k-points that symmetry leaves distinct, and misses further points near the edges by about 3 meV.", "Each mass is that of one parabolic band with as many holes and the same conductivity or Seebeck coefficient.", "The values without an axis are for grains of all orientations side by side.", "While one sign of carrier conducts, the coefficient depends on how the relaxation time changes with energy, and not on its length. The second set of values has scattering in proportion to the density of states, which in doped crystals missed measurements by more, nearly always falling short, and sometimes had the wrong sign.", "Doping only moves the Fermi level in the static crystal's bands, which is crude at 10²¹ per cm³. Phonon drag and polarons are left out, and whether the crystal can be so doped or so heated isn't calculated.", "The remaining notes are on the crystal's structure and ground state.", "In our tests on compounds of Rh, Ir, Pd, Pt or Au with oxygen or a halogen, the gap in r²SCAN was typically 30 to 50% narrower than HSE06's, which may itself be too wide."], "caution": "Some of these results are doubtful; see the notes after them.", "structure": {"cell": {"a": 5.188, "c": 9.68}, "sites": [["Y", "2b", 0, 0, 0], ["Rh", "2c", "1/3", "2/3", 0.25], ["Te", "2d", "2/3", "1/3", 0.25], ["O", "12i", 0.0137, 0.3637, 0.6392]], "relaxed_in": "r²SCAN", "starting_structure": "a guess, made by putting other elements into another crystal's structure, and relaxing or resizing it with learned potentials"}, "values": {"net_doping_per_cm3": [1e+18, 1e+19, 1e+20, 1e+21], "seebeck_coefficient_microvolt_per_K": {"300 K": [816, 617, 419, 220], "600 K": [856, 657, 459, 259], "900 K": [881, 682, 484, 285]}, "seebeck_coefficient_with_scattering_by_density_of_states_microvolt_per_K": {"300 K": [814, 615, 417, 223], "600 K": [869, 671, 473, 274], "900 K": [895, 697, 499, 300]}, "seebeck_coefficient_by_axis_microvolt_per_K": {"a": {"300 K": [820, 622, 423, 224], "600 K": [857, 658, 460, 260], "900 K": [880, 682, 484, 284]}, "c": {"300 K": [779, 580, 381, 178], "600 K": [842, 643, 445, 248], "900 K": [884, 685, 487, 290]}}, "conductivity_over_relaxation_time_1e18_per_ohm_m_s": {"300 K": [0.0034, 0.034, 0.34, 3.2], "600 K": [0.0025, 0.025, 0.25, 2.4], "900 K": [0.002, 0.02, 0.2, 2.0]}, "conductivity_over_relaxation_time_by_axis_1e18_per_ohm_m_s": {"a": {"300 K": [0.0045, 0.045, 0.45, 4.3], "600 K": [0.0034, 0.034, 0.34, 3.3], "900 K": [0.0028, 0.028, 0.28, 2.7]}, "c": {"300 K": [0.0011, 0.011, 0.11, 0.99], "600 K": [0.00065, 0.0065, 0.065, 0.61], "900 K": [0.00052, 0.0052, 0.052, 0.5]}}, "fermi_level_below_the_valence_band_top_eV": {"300 K": [-0.2, -0.14, -0.08, -0.01], "600 K": [-0.43, -0.32, -0.2, -0.07], "900 K": [-0.68, -0.5, -0.32, -0.14]}, "conductivity_mass_in_electron_masses": {"300 K": [8.3, 8.3, 8.4, 8.8], "600 K": [11, 11, 11, 12], "900 K": [14, 14, 14, 14]}, "seebeck_mass_in_electron_masses": {"300 K": [12, 12, 12, 11], "600 K": [8.3, 8.3, 8.2, 7.9], "900 K": [6.7, 6.7, 6.7, 6.5]}, "highest_power_factor_over_relaxation_time_1e10_W_per_m_K2_s": {"300 K": 16, "600 K": 16, "900 K": 16}, "doping_at_that_power_factor_per_cm3": {"300 K": 1e+21, "600 K": 1e+21, "900 K": 1e+21}, "seebeck_coefficient_at_that_power_factor_microvolt_per_K": {"300 K": 220, "600 K": 259, "900 K": 285}, "gap_of_these_bands_eV": 4.05}, "ground_state": {"method": "r²SCAN", "program": "dft", "energy_above_hull_meV_per_atom": 0, "magnetic_order": "none"}, "notes_on_the_results": {"notes": ["The holes are so heavy that they may hop rather than move in bands, which the calculation assumes.", "The bands are r²SCAN's, corrected by a fit to HSE06's own levels at 54 k-points. Near the edges the fit misses a point that is left out of it by about 25 meV, on average.", "The bands have a gap of 4.05 eV, against a gap of 2.60 eV in r²SCAN with spin–orbit coupling.", "Within 0.3 eV of their top, the valence bands have maxima at M (one valley), at L (3 valleys, 0.02 eV lower), at M (3 valleys, 0.15 eV lower), at Γ (one valley, 0.24 eV lower) and further off at other points. Near the conduction band's bottom the fit misses one of HSE06's own levels by 112 meV. Valleys with a barrier of under 15 meV between them count as one.", "The highest power factor is sought among the dopings of 10¹⁷ to 10²¹ per cm³ that give the coefficient the carriers' own sign, and leave the Fermi level within 0.5 eV of the gap. At 300, 600 and 900 K it is still rising at one of those limits."]}, "run_times": {"this_property": ["r²SCAN+SOC single point with band energies, 5 runs (18 atoms, 48 k-points): from 9 s (bands at 6 k-points) to 23 s (bands at 35 k-points) on 16 vCPUs (Intel Xeon), summing to 83 s.", "Gaussian-process model of a hybrid's correction to the bands, 5 runs: 1 to 2 s each on 4 vCPUs (AMD EPYC), summing to 7 s.", "HSE06+SOC single point with band energies, 7 runs (18 atoms, 32 k-points, light settings): from 2.1 min (bands at 9 k-points) to 3.9 min (bands at 6 k-points) on 32 vCPUs (Intel Xeon), summing to 19 min.", "BoltzTraP2, band interpolation and Boltzmann transport (18 atoms, 12 bands, 48 irreducible k-points): 5 s on 4 vCPUs (AMD EPYC).", "BoltzTraP2, band interpolation and search for valleys (18 atoms, 12 bands, 48 irreducible k-points): 2 s on 4 vCPUs (AMD EPYC).", "Together these used 10 vCPU-hours."]}}